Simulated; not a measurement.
{"formula": "V4W5Mo2", "space_group": "C2/m", "property": "relaxed structure and formation energy", "method": {"name": "r²SCAN", "program": "our DFT code", "known_error": "On alloys and other crystals with few anions or none in our tests, it missed measured formation enthalpies by 0.05 eV per atom and volumes by 1.5% on average. Its competing phases and elements may have used any of our builds. Put on one zero, their energies agreed within 0.13 meV per atom in nine of ten, but about one magnetic run in fifty ended in another state."}, "notes": ["A learned potential took the relaxation's first steps, and DFT finished it. No distortion of lower symmetry was looked for, except any that an order of spins or orbitals brings, so the crystal may be unstable against one.", "The values with spin–orbit coupling rest on a further run, with no atom moved. All the others leave it out. In our tests on six compounds, our DFT code and VASP differed by 0.01 eV per atom on average in the coupling's effect on the formation energy.", "The hull is built from a list of measured and predicted phases of these elements, in the same method. Most of those were relaxed by a learned potential and then loosely by DFT, which in a few left the potential's cell as it was.", "In our tests the cohesive energies of 22 transition metals missed by 0.4 eV per atom on average, and a compound carries its elements' errors in proportion.", "The states at the Fermi level are averaged over about 0.1 eV.", "A label such as V1 counts that element's sites, in the structure's order.", "The formation energy is relative to bcc V, bcc W and bcc Mo.", "Our list of phases has no other structure of this formula, so none was compared."], "structure": {"cell": {"a": 27.793, "b": 4.359, "c": 2.707, "beta": 93.77}, "sites": [["V", "4i", 0.1815, 0, 0.457], ["V", "4i", 0.4558, 0, 0.6337], ["W", "2a", 0, 0, 0], ["W", "4i", 0.273, 0, 0.1837], ["W", "4i", 0.3642, 0, 0.9121], ["Mo", "4i", 0.0906, 0, 0.7268]], "relaxed_in": "r²SCAN", "before_relaxation": {"source": "a calculated one from the Alexandria database", "space_group": "C2/m", "cell": {"a": 27.895, "b": 4.38, "c": 2.731, "beta": 93.84}, "sites": [["V", "4i", 0.1814, 0, 0.4558], ["V", "4i", 0.4558, 0, 0.6344], ["W", "2a", 0, 0, 0], ["W", "4i", 0.273, 0, 0.184], ["W", "4i", 0.3642, 0, 0.9119], ["Mo", "4i", 0.0906, 0, 0.7263]]}}, "values": {"formation_energy_eV_per_atom": -0.099, "energy_above_hull_meV_per_atom": 10, "cohesive_energy_eV_per_atom": 6.44, "band_gap_eV": 0.0, "states_at_fermi_level_per_eV_per_atom": 0.51, "unenhanced_sommerfeld_coefficient_mJ_per_K2_per_mol_of_atoms": 1.21, "density_g_per_cm3": 13.35, "volume_Å3_per_atom": 14.87, "magnetic_order": "none", "formation_energy_with_spin_orbit_eV_per_atom": -0.088, "band_gap_with_spin_orbit_eV": 0.0, "states_at_fermi_level_with_spin_orbit_per_eV_per_atom": 0.51, "dimensions_of_bonding": 3, "is_polar": false, "nearest_neighbours_Å": {"V–V": 2.61, "V–W": 2.66, "W–Mo": 2.67}, "neighbours": {"V1": "10 W (5 at 2.67 to 2.70 and 5 at 3.09 to 3.11 Å), 2 Mo at 2.67 and 3.10 Å and 2 V at 2.71 Å", "V2": "4 V (1 at 2.61, 2 at 2.71 and 1 at 3.05 Å), 6 W (3 at 2.66 to 2.70 and 3 at 3.08 to 3.11 Å) and 4 Mo (2 at 2.68 and 2 at 3.12 Å)", "W1": "8 V (4 at 2.66 and 4 at 3.08 Å), 4 Mo (2 at 2.67 and 2 at 3.09 Å) and 2 W at 2.71 Å", "W2": "6 V (2 at 2.67, 1 at 2.70 and 3 at 3.11 Å) and 8 W (5 at 2.68 to 2.71 and 3 at 3.10 to 3.11 Å)", "W3": "4 Mo (2 at 2.67 and 2 at 3.10 Å), 6 V (3 at 2.68 to 2.70 and 3 at 3.09 to 3.11 Å) and 4 W (1 at 2.68, 2 at 2.71 and 1 at 3.11 Å)", "Mo": "6 W (3 at 2.67, 1 at 3.09 and 2 at 3.10 Å), 6 V (3 at 2.67 to 2.68 and 3 at 3.10 to 3.12 Å) and 2 Mo at 2.71 Å"}, "lowest_mixture_of_other_formulas": [{"formula": "VW2", "space_group": "I4/mmm", "share_of_atoms": 0.682, "formation_energy_eV_per_atom": -0.096, "structure_is_from": "OQMD"}, {"formula": "V4Mo5", "space_group": "C2/m", "share_of_atoms": 0.204, "formation_energy_eV_per_atom": -0.135, "structure_is_from": "OQMD"}, {"formula": "V2Mo3", "space_group": "R-3m", "share_of_atoms": 0.114, "formation_energy_eV_per_atom": -0.137, "structure_is_from": "Alexandria"}], "energy_above_that_mixture_meV_per_atom": 10}, "notes_on_the_results": {"notes": ["The relaxed crystal is itself among the listed phases, one from Alexandria.", "No lower state came from starting with parallel or opposed spins."]}, "run_times": {"relaxation_and_ground_state": ["The learned potential PET-OMat, first guess at the structure, which DFT may not use (11 atoms): 8 s on 4 vCPUs (AMD EPYC).", "Our DFT code, r²SCAN single point, 12 runs: from 13 s (11 atoms, 220 k-points, light settings) to 5.5 min (22 atoms, 110 k-points, spin-polarised, light settings) on 4 vCPUs, summing to 12 min.", "Our DFT code, r²SCAN relaxation, 2 runs (11 atoms): 24 s (240 k-points, 5 steps) and 39 s (560 k-points, 4 steps) on 4 vCPUs.", "Our DFT code, r²SCAN single point with band energies (11 atoms, 264 k-points, bands at 350 k-points): 64 s on 4 vCPUs (Intel Xeon Platinum 8488C).", "Our DFT code, r²SCAN single point with density of states (11 atoms, 132 k-points, 1,056-point k-mesh for the density of states): 24 s on 4 vCPUs (Intel Xeon 6975P-C).", "Our DFT code, r²SCAN+SOC single point with density of states (11 atoms, 132 k-points, 1,056-point k-mesh for the density of states): 4 s on one H100 GPU.", "Together these used 59 vCPU-minutes and 4 s of an H100."]}}